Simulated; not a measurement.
{"formula": "AgBiMo4O14", "space_group": "I4", "property": "vacancy", "of": {"defect": "Ag vacancy", "charge": 0}, "method": {"name": "r²SCAN supercell, relaxed in a fixed cell", "program": "dft", "known_error": "In 25 pure metals the vacancy's energy was 0.3 eV from the measured one on average and up to 1.1 eV off, and five vacancies other than O's in compounds with a gap were 0.2 to 1.1 eV too low; no alloy or metallic compound was checked, and of magnetic compounds only two oxides, whose O vacancies were 0.3 and 0.9 eV too high."}, "notes": ["Only the neutral defect was calculated, though in a crystal with a gap a charged one may cost less.", "The values leave out spin–orbit coupling.", "The remaining notes are on the crystal's structure and ground state.", "r²SCAN puts Cu's and Ag's filled d levels too high, so such a compound's gap is typically 0.8 to 1.5 eV too narrow, and can close.", "With spin–orbit coupling a gap in r²SCAN is usually too narrow, so it needn't be nearer the real one than the gap without."], "structure": {"cell": {"a": 8.939, "c": 8.26}, "sites": [["Ag", "2a", 0, 0, 0.0025], ["Bi", "2a", 0, 0, 0.4089], ["Mo", "8c", 0.1226, 0.3333, 0.7178], ["O", "4b", 0, 0.5, 0.1828], ["O", "8c", 0.0656, 0.2449, 0.8917], ["O", "8c", 0.1039, 0.2095, 0.5556], ["O", "8c", 0.1097, 0.8091, 0.2365]], "relaxed_in": "r²SCAN", "starting_structure": "a calculated one from the Open Quantum Materials Database"}, "values": {"formation_energy_with_its_atom_put_in_its_element_eV": null, "element_as": null, "change_of_net_moment_muB": null}, "ground_state": {"method": "r²SCAN", "program": "dft", "energy_above_hull_meV_per_atom": 45, "magnetic_order": "none"}, "notes_on_the_results": {"notes": ["Its energy isn't settled. Of the 45 atoms over 5.0 Å away, it moves 9 by more than the 0.5 Å that is allowed. The largest such move is Ag's 0.62 Å, so the supercell may be too small for it, or the crystal unstable. It changes the moments of atoms over 5.0 Å away by up to 0.5 μB, so either its own holes or electrons have settled far from it, or the whole supercell has turned magnetic. In a supercell of 80 atoms that repeats every 12.2 Å, the calculation gave 1.38 eV for the vacancy, against fcc Ag (space group Fm-3m). The cell's net moment changed by 1.00 μB. A lone vacancy's energy in this crystal may be very different, so nothing here counts as a value. A learned potential (PET-OMat) gave DFT its first guess."]}, "run_times": {"this_property": ["The learned potential PET-OMat, relaxations of a supercell with a vacancy (79 atoms, 1 defect position): 2.2 min on 16 vCPUs (AMD EPYC).", "r²SCAN relaxation in a fixed cell, 5 runs (2×2×2 k-mesh): from 37 s (80 atoms, 10 steps) to 74 s (79 atoms, spin-polarised, 7 steps) on 16 vCPUs (AMD EPYC), summing to 4.6 min.", "r²SCAN single point, 9 runs: from 25 s (80 atoms, 16 k-points) to 44 s (79 atoms, 2×2×2 k-mesh, spin-polarised) on 16 vCPUs (AMD EPYC), summing to 5.4 min.", "r²SCAN single point, 2 runs (20 atoms): 13 s (32 k-points) and 15 s (4×4×4 k-mesh) on 4 vCPUs (AMD EPYC).", "Together these used 3.3 vCPU-hours.", "Its runs, timed or not, include those on the perfect crystal, but not any shared ones behind its element's energy."]}}